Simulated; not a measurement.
{"formula": "NiSBr", "space_group": "Pmmn", "property": "plasma frequency and Fermi velocity", "method": {"name": "r²SCAN+rVV10", "program": "The DFT code and BoltzTraP2 26.3.1", "known_error": "In our tests on 28 metals, its plasma frequencies missed the measured ones by 13% in the median and were mostly too high, most of all in the magnets Fe and FeSn, at 1.7 and 2.6 times the measured."}, "notes": ["BoltzTraP2 interpolated the bands from 672 irreducible k-points. The sums over the Fermi surface are at 300 K, without spin–orbit coupling, averaged over magnetic domains. The plasma frequency is Drude's, unscreened. All electrons are taken to have one mean free path λ, which isn't calculated. Correlations that make electrons heavier are left out.", "These are the figures of the magnetic order that is given, and can change much with that order.", "The remaining notes are on the crystal's structure and ground state.", "Without a U, r²SCAN+rVV10 can turn an insulating oxide or halide with moments into a metal.", "r²SCAN+rVV10 can give a metal moments that are too large, or that the real one lacks, and can choose the wrong order."], "values": {"plasma_frequency_eV": 2.03, "rms_fermi_velocity_1e5_m_per_s": 2.44, "resistivity_times_mean_free_path_1e-16_ohm_m2": 35.1, "lowest_plasma_frequency_eV": 1.02, "highest_plasma_frequency_eV": 2.72, "resistivity_times_mean_free_path_along_best_axis_1e-16_ohm_m2": 24.4, "resistivity_times_mean_free_path_along_worst_axis_1e-16_ohm_m2": 87.5}, "structure": {"origin_choice": 2, "cell": {"a": 3.345, "b": 4.759, "c": 7.498}, "sites": [["Ni", "2a", 0.25, 0.25, 0.117], ["S", "2b", 0.25, 0.75, 0.0808], ["Br", "2b", 0.25, 0.75, 0.6545]], "relaxed_in": "r²SCAN+rVV10", "starting_structure": "a calculated one, made by putting other elements into a structure from the Materials Project or the Crystallography Open Database and relaxing it with the learned potential PET-OMat"}, "ground_state": {"method": "r²SCAN+rVV10", "program": "dft", "energy_above_hull_meV_per_atom": 138, "magnetic_order": "antiferromagnetic"}, "notes_on_the_results": {"notes": ["The plasma frequency is 2.72 eV along b, 1.97 along a and 1.02 along c, with a root mean square of 2.03. On their own k-mesh, these sums have 0.52 states per eV and atom at the Fermi level.", "The resistivity times λ is 24.4 × 10⁻¹⁶ Ω m² along b, 30.4 along a and 87.5 along c, with a harmonic mean of 35.1."]}, "run_times": {"this_property": ["r²SCAN+rVV10 single point with band energies, 6 runs (12 atoms, 384 k-points, spin-polarised): from 27 s to 75 s (both of those: bands at 336 k-points) on 16 vCPUs (Intel Xeon), summing to 4.2 min.", "BoltzTraP2, band interpolation and Boltzmann transport, 3 runs (12 atoms, 8 bands): from 6 s (240 irreducible k-points) to 10 s (96 irreducible k-points) on 4 vCPUs (Intel Xeon), summing to 24 s.", "Together these used 70 vCPU-minutes."]}}